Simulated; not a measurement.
{"formula": "Ca2ZrTiN4", "space_group": "P2/m", "property": "lattice thermal conductivity", "of": {"temperature_K": 300}, "method": {"name": "harmonic phonons by finite displacements in r²SCAN", "program": "Our DFT code for the forces and phonopy 4.13 for the interpolation, with our own scripts for the force constants and sums", "known_error": "In our tests of r²SCAN, 11 of 136 crystals with a measured structure had an imaginary mode, and in 7 crystals whose lowest mode was at 20i to 73i cm⁻¹, VASP's lay within 9 cm⁻¹ of it."}, "caution": "Some of these results are doubtful; see the notes after them.", "values": {"conductivity_W_per_m_K": null}, "structure": {"cell": {"a": 5.572, "b": 3.227, "c": 5.831, "beta": 108.55}, "sites": [["Ca", "1a", 0, 0, 0], ["Ca", "1e", 0.5, 0.5, 0], ["Zr", "1f", 0, 0.5, 0.5], ["Ti", "1g", 0.5, 0, 0.5], ["N", "2m", 0.2465, 0, 0.7118], ["N", "2n", 0.2719, 0.5, 0.2912]], "relaxed_in": "r²SCAN", "starting_structure": "a calculated one from the Alexandria database"}, "ground_state": {"method": "r²SCAN", "program": "our DFT code", "energy_above_hull_meV_per_atom": 45, "magnetic_order": "none"}, "notes_on_the_results": {"notes": ["No conductivity was calculated, since the Boltzmann equation needs every phonon to be real.", "There are imaginary modes at 11 of the 12 wavevectors that were calculated. The lowest calculated mode is 241i cm⁻¹ at Γ. It has 57% of its kinetic energy on Ti and 40% on N, and moves the atoms mostly along b. So the crystal would distort at 0 K, unless zero-point motion prevents it. Heat can make such a structure stable, which harmonic phonons can't show.", "The remaining notes are on the crystal's structure and ground state.", "In r²SCAN, a gap as narrow as this crystal's is often half the real one, or less."]}, "run_times": {"this_property": ["Our DFT code, r²SCAN single point (8 atoms, 640 k-points): 25 s on 4 vCPUs (Intel Xeon).", "Our DFT code, r²SCAN single point, 102 runs: from 10 s (8 atoms, 640 k-points) to 1.7 min (32 atoms, 160 k-points) on 16 vCPUs (Intel Xeon), summing to 55 min.", "Our DFT code, r²SCAN DFPT permittivity and Born charges with their ground state (8 atoms, 384 k-points, further k-points of its own for the field's response): 86 s on 16 vCPUs (Intel Xeon).", "phonopy, phonon spectrum and thermal properties from given force constants (8 atoms): 2 s on 4 vCPUs (AMD EPYC).", "phonopy, phonon density of states from given force constants (8 atoms): 1 s on 4 vCPUs (AMD EPYC).", "Together these used 15 vCPU-hours."]}}